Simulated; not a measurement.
{"formula": "CrB2", "space_group": "P6/mmm", "property": "the elastic constants, and the bulk, shear and Young's moduli", "method": {"name": "small strains, starting from the crystal as relaxed in BLYP", "program": "our DFT code", "run_in": "BLYP", "as_run": ["Our DFT code strained the relaxed crystal, in BLYP."], "in_general": "The cell is strained slightly along each independent direction, its atoms are relaxed, and the elastic constants are read from the stresses, in the ground state's own method and magnetic order. The moduli are Hill's means for a dense polycrystal at 0 K. They say how a perfect crystal gives at first, and nothing of when it yields or breaks. Our DFT code, VASP or ABINIT gives the forces and stresses, and our own scripts fit the constants to them. Outside our DFT code they also relax the atoms, and they correct VASP's stress for its cutoff."}, "notes": ["Our DFT code strained the relaxed crystal, in BLYP."], "values": {"bulk_modulus_in_GPa": 226, "shear_modulus_in_GPa": 163, "Young's_modulus_in_GPa": 393}, "structure": {"cell": {"a": 2.971, "c": 3.135}, "sites": [["Cr", "1a", 0, 0, 0], ["B", "2d", "1/3", "2/3", 0.5]], "relaxed_in": "BLYP", "starting_structure": "a measured one from the Crystallography Open Database"}, "notes_on_the_results": {"notes": ["Elastic constants in GPa (atoms relaxed under strains of about 2%, x along a and y in the plane of a and b, averaged over magnetic domains): C₁₁ = 558, C₁₂ = 120, C₁₃ = 82.4, C₃₃ = 385, C₄₄ = 114.", "A polycrystal, by Hill's mean: bulk modulus 226 GPa, shear modulus 163 GPa, Young's modulus 393 GPa, Poisson's ratio 0.21."]}, "run_times": {"this_calculation": ["Our DFT code, BLYP relaxation in a fixed cell for the elastic constants, 7 runs (6 atoms, 6,578 k-points, spin-polarised): from 16 s (1 step) to 72 s (3 steps) on 16 vCPUs, summing to 4.4 min."]}}